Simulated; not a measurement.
{"formula": "SbAsP2", "space_group": "Cm", "property": "spin–orbit splittings at the band edges", "method": {"name": "r²SCAN with spin–orbit coupling", "program": "dft", "known_error": "In our tests on 11 semiconductors with no atom heavier than tellurium, r²SCAN's split-off energies were typically 5% under the measured ones (in Carrier and Wei, arXiv:cond-mat/0403409), while its gaps are usually too narrow, and its spin splittings have had only one test against measurement (Sakano et al., arXiv:1205.3005)."}, "notes": ["The bands, and so the gap, were made self-consistent with spin–orbit coupling, with no atom moved.", "Coordinates of k are in the reciprocal axes of the conventional cell."], "caution": "The crystal's structure or ground state is in some doubt; see the notes after the results.", "values": {"r²SCAN_gap_without_the_coupling_eV": 0.18, "r²SCAN_gap_with_the_coupling_eV": 0.17, "valence_top_at": "near k = (0.34, 0, −0.36)", "conduction_bottom_at": "near k = (1, 0.1, 0)", "valence_spin_splitting_meV": 3, "conduction_spin_splitting_meV": 14}, "structure": {"cell": {"a": 11.224, "b": 3.666, "c": 4.533, "beta": 91.51}, "sites": [["Sb", "2a", 0, 0, 0], ["As", "2a", 0.2317, 0, 0.1912], ["P", "2a", 0.5307, 0, 0.6198], ["P", "2a", 0.7229, 0, 0.5332]], "relaxed_in": "r²SCAN+rVV10", "starting_structure": "a calculated one from the Alexandria database"}, "ground_state": {"method": "r²SCAN+rVV10", "program": "dft", "energy_above_hull_meV_per_atom": 69, "magnetic_order": "none"}, "notes_on_the_results": {"notes": ["Without the coupling, neither edge is a threefold level that lies clear of the other bands, so no split-off energy is given.", "Spins at the valence edge: the band's two branches lie 3.2 meV apart. The edge is a valley away from the k-points at which time reversal makes them meet, so it has no linear coefficient. Of such points the band comes nearest to the edge at the zone-boundary point k = (1, 0, 0), 179 meV lower, near which its branches part by 2αk, with α of 0.34 eV Å roughly along [1 0 −3], 0.21 along [0 1 0], and next to nothing at right angles to both.", "Spins at the conduction edge: the band's two branches lie 14 meV apart. The edge lies 0.167 Å⁻¹ from the zone-boundary point k = (1, 0, 0), where time reversal makes them meet, and 60 meV lower than the band there. That is more than the splitting, so the edge has been moved by something else, and no linear coefficient describes it. Close to that point the band's branches part by 2αk, with α of 0.33 eV Å roughly along [1 0 3] and next to nothing across it, which doesn't count as the edge's.", "The remaining notes are on the crystal's structure and ground state.", "In r²SCAN+rVV10, a gap as narrow as this crystal's is often half the real one, or less."]}, "run_times": {"this_property": ["r²SCAN single point, 2 runs (4 atoms): 7 s (100 k-points) and 9 s (400 k-points) on 4 vCPUs (AMD EPYC).", "r²SCAN single point with band energies, 5 runs (4 atoms, 240 k-points): from 8 s (bands at 45 k-points) to 22 s (bands at 357 k-points) on 4 vCPUs (AMD EPYC), summing to 62 s.", "r²SCAN+SOC single point with band energies (4 atoms, 162 k-points, with a search for the band edges over many further k-points): 16 s on 16 vCPUs (AMD EPYC).", "Together these used 9.5 vCPU-minutes."]}}